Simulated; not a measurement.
{"formula": "Ni2Ge(BO3)2", "space_group": "R-3", "property": "surface energy and band edges", "of": {"face": "(0 1 -1 5)", "termination": "O, with NiBO2 at 0.76 Å beneath it as cut"}, "method": {"name": "r²SCAN+U+rVV10 (U = 2.4 eV on Ni) on a slab, with HSE06 for the band edges that are marked so", "program": "dft", "known_error": "Magnets with a gap are untested, and on ten faces of other crystals ionisation energies were on average 0.8 eV too low in r²SCAN and 0.4 eV off in HSE06, and up to 1.7 and 1.1 too low. No slab in those tests had a U."}, "notes": ["The slab was started in the crystal's magnetic order, and no other was tried at the face.", "The band edges are the crystal's own, and leave out the face's states in the gap.", "The moments are sizes, for each element's outermost atoms, however deep those lie. Each is within a sphere whose radius is about 0.4 of its atom's shortest bond, so a change in that bond at the face changes the value by that alone.", "The cut breaks 14.2 Ni–O (2.04 to 2.14 Å) and 4.7 Ge–O (2.32 Å) bonds per nm², besides 2.4 Ni–Ni (2.75 Å) contacts, for the two new faces together.", "With a U, the d or f electrons at a face may have several states, and no other was sought.", "The slab is bare and stoichiometric. A learned potential (PET-OMat) chose its cut and starting positions, from which r²SCAN+U+rVV10 relaxed it, with its middle held. A reconstruction may have been missed.", "The remaining notes are on the crystal's structure and ground state.", "In our tests on oxides of divalent Mn or Ni, the gap in r²SCAN with a U was mostly too narrow, by up to 1.8 eV.", "r²SCAN+U+rVV10 can choose the wrong magnetic order, or give one to a crystal that really has none."], "caution": "Some of these results are doubtful; see the notes after them.", "structure": {"cell": {"a": 4.733, "c": 17.19}, "sites": [["Ni", "6c", 0, 0, 0.1744], ["Ge", "3a", 0, 0, 0], ["B", "6c", 0, 0, 0.4272], ["O", "18f", 0.0104, 0.2978, 0.5714]], "relaxed_in": "r²SCAN+U+rVV10 (U = 2.4 eV on Ni)", "starting_structure": "a calculated one from the Alexandria database", "slab": {"atoms": 132, "thickness_A": 15.8, "surface_cell": {"a": 9.23, "b": 9.47, "gamma": 75.1}}}, "values": {"surface_energy_J_per_m2": 0.47, "ionisation_energy_eV": 5.84, "electron_affinity_eV": 2.86, "ionisation_energy_hse06_eV": 6.22, "electron_affinity_hse06_eV": 2.23, "gap_at_face_eV": 1.88, "filled_surface_states_above_valence_top_eV": 0.28, "empty_surface_states_below_conduction_bottom_eV": 0.81, "tensile_surface_stress_averaged_over_directions_N_per_m": -0.3, "outer_atoms_move_out_from_slab_middle_A": {"O": -0.78}, "moment_within_spheres_of_topmost_atoms_μB": {"Ni": 1.62}, "their_moment_within_spheres_in_the_crystal_μB": {"Ni": 1.69}}, "ground_state": {"method": "r²SCAN+U+rVV10", "program": "dft", "energy_above_hull_meV_per_atom": 237, "magnetic_order": "antiferromagnetic"}, "notes_on_the_results": {"notes": ["The surface energy isn't converged with thickness, or else the two slabs' spins or orbitals are in different states: a thinner slab gives 0.57 J/m².", "The surface stress isn't converged with thickness: a thinner slab gives 0.1 N/m.", "The remaining notes are on the crystal's structure and ground state.", "The crystal's relaxation began in space group P-3 with 11 atoms in the primitive cell, and didn't keep that symmetry.", "The lowest calculated mixture of competing phases rests on the fitted energy of Ni, with which that metal's compounds are usually off by 0.1 eV for each of its atoms, and seldom by over 0.3. Alloys and other metal-rich compounds of Ni are left out in r²SCAN+U+rVV10, and one of them might lower the mixture."]}, "run_times": {"this_property": ["The learned potential PET-OMat, first guess at the structure, which DFT may not use (22 atoms): 9 s on 4 vCPUs (AMD EPYC).", "The learned potential PET-OMat, screening and relaxations of candidate slabs, 3 runs: from 2.0 min (at most 96 atoms, 1 face) to 8.9 min (at most 96 atoms, 9 faces) on 16 vCPUs (AMD EPYC), summing to 17 min.", "r²SCAN+U+rVV10 relaxation in a fixed cell, 4 runs (spin-polarised, cell with vacuum): from 31 s (44 atoms, 8 k-points, 6 steps) to 4.1 min (132 atoms, 4 k-points, 10 steps) on 16 vCPUs, summing to 8.7 min.", "r²SCAN+U+rVV10 single point, 8 runs (spin-polarised): from 19 s (22 atoms, 90 k-points) to 4.0 min (132 atoms, 9 k-points, cell with vacuum) on 16 vCPUs, summing to 10 min.", "r²SCAN+U+rVV10 single point with band energies, 2 runs (spin-polarised, cell with vacuum): 5.5 min (66 atoms, 15 k-points, bands at 29 k-points) and 7.9 min (132 atoms, 9 k-points, bands at 14 k-points) on 16 vCPUs (Intel Xeon).", "r²SCAN+U+rVV10 single point with band energies (11 atoms, 80 k-points, bands at 1 k-point, spin-polarised): 12 s on 4 vCPUs (AMD EPYC).", "HSE06 single point with band energies (11 atoms, 80 k-points, bands at 9 k-points, spin-polarised): 51 s on 16 vCPUs (Intel Xeon).", "HSE06 single point, 2 runs (spin-polarised, cell with vacuum): 2.4 min (44 atoms, 6 k-points) and 7.2 min (88 atoms, 4 k-points) on 16 vCPUs (Intel Xeon).", "Together these used 16 vCPU-hours.", "These runs were for 2 cuts of its faces together."]}}